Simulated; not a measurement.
{"formula": "Mg3Al2Si3O12", "space_group": "Ia-3d", "property": "relaxed structure and ground state", "method": {"name": "SCAN", "program": "VASP 6.6.1", "in_general": "The crystal is relaxed with density functional theory in VASP, a plane-wave PAW code, using SCAN, a meta-GGA functional, with spin. DFT starts from a learned potential's guess (PET-MAD or PET-OMat) where that lies near the starting structure, and from the starting structure too where the guess goes far. A few collinear magnetic orders are tried wherever a moment survives, and the relaxation keeps the starting symmetry unless such an order lowers it. All this is at 0 K, for perfectly ordered crystals, without zero-point energy, spin–orbit coupling, a Hubbard U or long-range dispersion forces. VASP gives the energies, forces and stresses, and our own optimiser moves the atoms and the cell, with the stress corrected for the finite cutoff."}, "structure": {"cell": {"a": 11.415}, "sites": [["Mg", "24c", 0.125, 0, 0.25], ["Al", "16a", 0, 0, 0], ["Si", "24d", 0.375, 0, 0.25], ["O", "96h", 0.0328, 0.5508, 0.3467]], "relaxed_in": "SCAN", "starting_structure": "a measured one from the Crystallography Open Database", "before_relaxation": {"space_group": "Ia-3d", "cell": {"a": 11.454}, "sites": [["Mg", "24c", 0.125, 0, 0.25], ["Al", "16a", 0, 0, 0], ["Si", "24d", 0.375, 0, 0.25], ["O", "96h", 0.0329, 0.5503, 0.3467]]}}, "values": {"volume_Å3_per_atom": 9.3, "density_g_per_cm3": 3.6, "formation_energy_eV_per_atom": -3.151, "band_gap_eV": 6.06, "least_direct_gap_eV": 6.12, "magnetic_order": "none"}, "measured": ["Measured at 300 K: a = 11.454 Å (Pavese et al., American Mineralogist 80, 457, 1995; COD 9001685). The relaxed volume is 1.0% smaller. In the measured cell, the relaxed fractional coordinates put every atom within 0.01 Å of its measured place."], "notes_on_the_results": {"notes": ["Relaxed Mg₃Al₂Si₃O₁₂: space group Ia-3d, 80 atoms in the primitive cell, 9.30 Å³ per atom, 3.60 g/cm³", "Neighbours: Mg has 8 O (4 at 2.19 and 4 at 2.33 Å). Al has 6 O at 1.88 Å [AlO₆ octahedron]. Si has 4 O at 1.63 Å [SiO₄ tetrahedron, angles 100 to 115°]. O has 1 Si at 1.63 Å, 1 Al at 1.88 Å (Si–O–Al 130°) and 2 Mg at 2.19 and 2.33 Å. The shortest Mg–Si distance is 2.85 Å, Mg–Al 3.19 Å, Al–Si 3.19 Å, Mg–Mg 3.50 Å and Si–Si 3.50 Å.", "Formation energy: −3.151 eV per atom, from hcp Mg (space group P6_3/mmc), fcc Al (space group Fm-3m), Si (space group Fd-3m) and O₂ molecules.", "Magnetism: no moments survive from a start with parallel spins.", "Band gap (SCAN): 6.06 eV, indirect, from H to Γ. The least direct gap is 6.12 eV, at Γ."]}, "run_times": {"this_calculation": ["The learned potential PET-MAD, first guess at the structure, which DFT may not use (80 atoms): 13 s on 4 vCPUs (Intel Xeon).", "VASP, SCAN single point (80 atoms, 2×2×2 k-mesh, spin-polarised, light settings): 24 min on 4 vCPUs (AMD EPYC).", "VASP, SCAN single point (80 atoms, 3×3×3 k-mesh): 6.7 min on 16 vCPUs (AMD EPYC).", "The learned potential PET-OMat, finite-difference Hessian to precondition DFT's relaxation (80 atoms): 14 s on 4 vCPUs (AMD EPYC).", "VASP, SCAN relaxation (80 atoms, 2×2×2 k-mesh, 3 steps): 9.9 min on 16 vCPUs (Intel Xeon).", "VASP, SCAN single point with band energies (80 atoms, 3×3×3 k-mesh, bands at 34 k-points): 30 min on 16 vCPUs (Intel Xeon).", "Together these used 14 vCPU-hours."]}}